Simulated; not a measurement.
{"formula": "Pd3Ag13", "space_group": "Amm2", "property": "orbital make-up of the electronic states", "method": {"name": "r²SCAN, with Löwdin's projections of the states", "program": "our DFT code", "known_error": "In our tests on 61 crystals, our DFT code and VASP agreed within 0.05 eV on a centre and 1 point on a share nine times in ten, but another choice of orbitals often changes a share by 10 to 60% of itself, and typically moves a centre by 0.1 eV, or by 0.3 for an early metal's d and 0.7 for a metal's p."}, "notes": ["Our DFT code projects the states on free atoms' orbitals, made orthogonal by Löwdin's method, and our own script averages over energy, so counts and shares are approximate.", "A shell's centre is the mean energy of the middle 80% of its filled states, over all its element's atoms, and its marks are the means around their 10% and 90% points. Its count includes its share of the bonds, so a formally empty shell has one too.", "Energies are from the Fermi level, and states are counted down to −12 eV. A shell may have gaps between its marks, so its centre is a mean and needn't be a level. Weight in a distant band can pull a mark far out, and the centre too.", "Densities of states are of both spins, and are converged to about 5%, except beside narrow peaks and in dips. Those at the Fermi level are averaged over about 0.1 eV, so beside a steep edge they take in its tail."], "caution": "Some of these results are doubtful; see the notes after them.", "structure": {"cell": {"a": 8.172, "b": 8.015, "c": 8.182}, "sites": [["Pd", "2a", 0, 0, 0], ["Pd", "4c", 0.2498, 0, 0.2503], ["Ag", "2a", 0, 0, 0.4982], ["Ag", "2b", 0.5, 0, 0.0022], ["Ag", "2b", 0.5, 0, 0.499], ["Ag", "4c", 0.248, 0, 0.7508], ["Ag", "4d", 0, 0.2464, 0.2494], ["Ag", "4e", 0.5, 0.2479, 0.2505], ["Ag", "8f", 0.2479, 0.2482, 1.0004]], "relaxed_in": "r²SCAN", "starting_structure": "a calculated one from the Alexandria database"}, "values": {"filled_shells": {"Pd 4d": {"electrons_per_atom": 9.6, "centre_eV": -2.1, "lower_mark_eV": -4.6, "upper_mark_eV": -1.1}, "Ag 4d": {"electrons_per_atom": 9.9, "centre_eV": -4.62, "lower_mark_eV": -6.0, "upper_mark_eV": -3.1}}, "states_at_the_fermi_level_per_eV_per_atom": 0.27, "mean_states_per_eV_per_atom_in_ranges_from_the_fermi_level": {"−1.5 to 0 eV": 0.55, "−0.3 to 0 eV": 0.29, "0 to 0.3 eV": 0.24, "0 to 1.5 eV": 0.26}, "shares_at_the_fermi_level_percent": {"Pd 4d": 17, "Ag 4d": 13, "the rest": 70}, "states_at_the_fermi_level_per_eV_per_atom_of_its_element": {"Pd 4d": 0.24, "Ag 4d": 0.043}}, "ground_state": {"method": "r²SCAN", "program": "our DFT code", "energy_above_hull_meV_per_atom": 5, "magnetic_order": "none"}, "notes_on_the_results": {"notes": ["Within 1.5 eV of the Fermi level the density of states, per eV and atom and averaged over about 0.1 eV, is highest (1.30) at −1.35 eV. It stays above half of that from −2.53 to −1.07 eV, which reaches beyond those 1.5 eV. Within 1.5 eV of the Fermi level it is lowest (0.21) at +0.30 eV.", "The rest of the states lies in shells that aren't named, such as most elements' outer s, or in no orbital, as between the atoms. At the Fermi level it is so large that the named shells are a poor description. Most metals' empty p shells aren't projected on, so their neighbours' counts and shares take in part of that weight."]}, "run_times": {"this_property": ["Our DFT code, r²SCAN single point with density of states (16 atoms, 180 k-points, 1,152-point k-mesh for the density of states): 3.2 min on 16 vCPUs (Intel Xeon)."]}}